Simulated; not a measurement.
{"formula": "Sr(BF4)3", "space_group": "P6_3/m", "property": "a calculation that gave no result", "of": {"calculation": "the phonons' Boltzmann equation", "settings": {"functional": "r2SCAN", "temperature": 300, "grain": 100}}, "method": {"name": "the phonons' Boltzmann equation, for the crystal as relaxed in r²SCAN", "program": "dft"}, "notes": ["The remaining notes are on the crystal's structure and ground state.", "r²SCAN can give a metal moments that are too large, or that the real one lacks, and can choose the wrong order."], "caution": "The crystal's structure or ground state is in some doubt; see the notes after the results.", "structure": {"cell": {"a": 9.129, "c": 6.111}, "sites": [["Sr", "2c", "1/3", "2/3", 0.25], ["B", "6h", 0.3926, 0.099, 0.25], ["F", "6h", 0.021, 0.4657, 0.25], ["F", "6h", 0.2182, 0.023, 0.25], ["F", "12i", 0.2016, 0.7457, 0.5629]], "relaxed_in": "r²SCAN", "starting_structure": "a calculated one from the Alexandria database"}, "ground_state": {"method": "r²SCAN", "program": "dft", "energy_above_hull_meV_per_atom": 53, "magnetic_order": "ferromagnetic", "kind_of_order_is_decided_in_this_method": false}, "notes_on_the_results": {"notes": ["The conductivity isn't settled, since in 2 of the first 2 pairs of displaced supercells the electrons settled with other magnetic moments than the crystal's at rest. The supercells have other k-points and another smearing than the ground state, which can change a metal's moments too.", "The remaining notes are on the crystal's structure and ground state.", "The magnetic order is undecided, since a rougher run with opposed spins, which are slight within the atomic spheres, ended near or below parallel spins and wasn't followed up.", "The ground state's Fermi level lies less than 0.1 eV below a gap of about 9.5 eV, with 2 holes between them for every 32 atoms. The crystal's carriers and moments are those of holes in its anions' p bands. A functional without exact exchange spreads such holes too far, and so can a hybrid on the same symmetric structure. A real crystal would probably trap them, on single anions or in bonds between two, and not be a magnetic metal."]}, "run_times": {"this_calculation": ["Drawing of randomly displaced supercells: 3 s on 4 vCPUs (AMD EPYC).", "r²SCAN single point, 4 runs (spin-polarised): from 90 s (96 atoms, 18 k-points) to 3.4 min (160 atoms, 12 k-points) on 16 vCPUs (AMD EPYC), summing to 9.8 min.", "Together these used 2.6 vCPU-hours."]}}